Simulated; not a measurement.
{"formula": "VB", "space_group": "Cmcm", "property": "optical response and colour of a metal", "method": {"name": "r²SCAN", "program": "dft", "known_error": "In our tests on 21 metals, its reflectance near 633 nm missed the measured one by 4 percentage points in the median, but by 19 to 28 in copper, TiN and AuAl₂, and in an earlier test by 38 in VN."}, "notes": ["The spectrum is that of independent particles, without local fields or spin–orbit coupling. The free electrons' damping isn't calculated, but taken as 0.1 eV. The transitions between bands are smeared by 0.1 eV, and their lifetimes, which would smooth peaks and dips, are left out.", "A reflectance is a flat surface's at normal incidence, and the colour is that of its mirror reflection in daylight. They and ε are means over polarisations. The film is free-standing and has that mean ε, and the sunlight is AM1.5G. The sphere is far smaller than the wavelength, and a value for a range is a mean over photon energy. The dip is the lowest clear local minimum from 390 to 750 nm, and its place is only rough.", "The lowest plasmon is taken as the first energy at which ε₁ rises through zero with an ε₂ under 2, or under 5 if that zero is sharp. The strongest peak of energy loss can lie far higher. Over 8 eV ε₁ often grazes zero, so the plasmon can be many eV wide, and another zero could have counted. Its energy hasn't been tested against measurement."], "values": {"unscreened_plasma_energy_of_free_electrons_eV": 4.12, "least_unscreened_plasma_energy_over_polarisations_eV": 3.49, "polarisation_of_plasmon_and_onset": "along b", "lowest_plasmon_eV": 12.04, "interband_onset_eV": null, "reflectance_percent": {"450 nm": 47, "550 nm": 47, "633 nm": 54, "650 nm": 55}, "permittivity_at_633_nm": {"ε1": -0.02, "ε2": 20}, "dip_in_reflectance": {"wavelength_nm": 520, "reflectance_percent": 46}, "interband_ε2": {"0.5 eV": 54, "0.75 eV": 45, "1 eV": 41, "1.25 eV": 37, "1.5 eV": 29, "2 eV": 20, "3 eV": 18, "5 eV": 10}, "plasmonic_quality_−ε1/ε2_at_633_nm": 0.0, "colour_CIELAB": {"L*": 75, "a*": 5, "b*": 1, "C*": 5}, "sunlight_absorbed_by_an_opaque_piece_percent": 43, "daylight_through_a_10_nm_film_percent": 26, "width_of_hyperbolic_range_eV": 0.0, "absorption_of_a_small_sphere_in_water_um2_per_um3": {"400 to 700 nm": 13, "700 to 1350 nm": 4.5}, "mean_interband_ε2_from_800_to_2500_nm": 41}, "structure": {"cell": {"a": 3.031, "b": 8.004, "c": 2.957}, "sites": [["V", "4c", 0, 0.1476, 0.25], ["B", "4c", 0, 0.4373, 0.25]], "relaxed_in": "r²SCAN", "starting_structure": "a measured one from the Crystallography Open Database"}, "ground_state": {"method": "r²SCAN", "program": "dft", "energy_above_hull_meV_per_atom": 0, "magnetic_order": "none"}, "notes_on_the_results": {"notes": ["The free electrons' plasma energy is 4.12 eV (3.5 along a, 4.4 along b and 4.4 along c). The plasmon is given for light polarised along b, where the crystal conducts best. That polarisation's ε₁ first rises through zero at 0.93 eV, but with an ε₂ of 39 that is too damped to count as a plasmon. The lowest zero that is sharp, or has little loss, is the plasmon at 12.04 eV.", "For light polarised along b, the ε₂ of the transitions between bands is already over 1 at 0.3 eV, the lowest energy that is looked at, so no onset is given. A clear window, in which it stays under 1 just above the plasmon, is looked for only where the plasmon lies under 5 eV.", "At 633 nm, by axis, ε is 1.4 + 20i along a, 0.49 + 26i along b and −1.9 + 15i along c. Depending on the polarisation, it reflects 53% along a, 57% along b and 52% along c, a contrast of 6 points by the unrounded values.", "The absorption of a small sphere of it in water has no strong, clear peak between 0.5 and 5 eV, but rises to 53 μm² per μm³ by 5 eV. The sphere's plasmon needs ε₁ near −3.5 and a small ε₂.", "From 0.48 eV to 2.71 eV, ε₁ is negative for one polarisation and positive for another, and that is the widest of several such stretches. But to count as hyperbolic it has to be larger in size than ε₂ in both, and no such range is 0.05 eV wide. Within that stretch it comes nearest at 0.69 eV, where ε is 16 + 56i along a, −13 + 47i along b and −20 + 53i along c."]}, "run_times": {"this_property": ["r²SCAN single point with independent-particle optics (4 atoms, 1,600 k-points, 24 empty bands): 12 min on 4 vCPUs (Intel Xeon)."]}}